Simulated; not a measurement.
{"formula": "CaRuIn4", "space_group": "Pmma", "property": "electric field gradients and quadrupole couplings", "method": {"name": "r²SCAN", "program": "dft", "known_error": "In our tests on 74 crystals, 83 quadrupole couplings of various elements lay typically 10% from the measured ones, and within 25% four times in five, though small ones can be far off."}, "notes": ["The gradients are for atoms at rest. Vzz is the tensor's principal value of largest size. A coupling is the size of eQVzz/h, for the isotope's tabulated quadrupole moment Q (Stone, IAEA, INDC(NDS)-0833, 2021). A site's number counts its element's sites in the structure's order.", "Spin–orbit coupling is left out, which can move the gradients at and beside In. In our tests it moved some heavy elements' by next to nothing, and Bi's in Bi₂Se₃ by over half."], "caution": "Some of these results are doubtful; see the notes after them.", "values": {"sites": {"Ca": {"Vzz_1e21_V_per_m2": -2.52, "asymmetry": 0.75, "isotope": "43Ca", "quadrupole_coupling_size_MHz": 2.48, "highest_NQR_line_MHz": 0.5}, "Ru": {"Vzz_1e21_V_per_m2": 4.24, "asymmetry": 0.2, "isotope": "101Ru", "quadrupole_coupling_size_MHz": 47.2, "highest_NQR_line_MHz": 14.0}, "In1": {"Vzz_1e21_V_per_m2": -29.4, "asymmetry": 0.07, "Vzz_axis": "towards a neighbouring Ru", "isotope": "115In", "quadrupole_coupling_size_MHz": 548, "highest_NQR_line_MHz": 91.3}, "In2": {"Vzz_1e21_V_per_m2": 9.6, "asymmetry": 0.17, "Vzz_axis": "along a", "isotope": "115In", "quadrupole_coupling_size_MHz": 179, "highest_NQR_line_MHz": 29.8}, "In3": {"Vzz_1e21_V_per_m2": 10.4, "asymmetry": 0.43, "Vzz_axis": "at 89° to its shortest bond (to Ru)", "isotope": "115In", "quadrupole_coupling_size_MHz": 193, "highest_NQR_line_MHz": 31.7}}}, "structure": {"cell": {"a": 8.829, "b": 4.208, "c": 7.506}, "sites": [["Ca", "2e", 0.25, 0, 0.3986], ["Ru", "2e", 0.25, 0, 0.8103], ["In", "2a", 0, 0, 0], ["In", "2f", 0.25, 0.5, 0.0648], ["In", "4j", 0.0678, 0.5, 0.685]], "relaxed_in": "r²SCAN", "starting_structure": "a calculated one from the Alexandria database"}, "ground_state": {"method": "r²SCAN", "program": "dft", "energy_above_hull_meV_per_atom": 70, "magnetic_order": "none"}, "notes_on_the_results": {"notes": ["By Löwdin's projections, In1's p orbital along the axis of Vzz holds 0.81 electrons, and the two across it 0.59 each on average; In2's p orbital along the axis of Vzz holds 0.62 electrons, and the two across it 0.73 each on average; In3's p orbital along the axis of Vzz holds 0.65 electrons, and the two across it 0.74 each on average. These counts move charge from anions to cations, so they compare only between sites with like neighbours, and to about 0.03 electron. In our tests such counts followed large changes of a gradient, but not always those of about 10%.", "At Ca and Ru, a coarser mesh of k-points may change the gradient by up to a quarter, or by 0.04 × 10²¹ V/m² where it is small."]}, "run_times": {"this_property": ["r²SCAN single point with electric field gradients, 2 runs (12 atoms): 12 s (320 k-points) and 15 s (660 k-points) on 16 vCPUs (AMD EPYC).", "r²SCAN single point (12 atoms, 320 k-points): 16 s on 16 vCPUs (AMD EPYC).", "Together these used 11 vCPU-minutes."]}}